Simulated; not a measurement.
{"formula": "GaTiSbO6", "space_group": "P4_2nm", "property": "Mössbauer parameters", "of": {"nucleus": "121Sb"}, "method": {"name": "r²SCAN", "program": "dft", "known_error": "In our tests its isomer shifts missed 16 measured ones by 0.5 mm/s on average, and its quadrupole couplings missed 83 measured ones of various elements, three of them Sb's, by 10% in the median."}, "notes": ["The parameters are for atoms at rest. Velocities are for the γ ray of 37.13 keV. The coupling is eQVzz, for the ground level's tabulated quadrupole moment Q of −543 mb (Stone, IAEA, INDC(NDS)-0833, 2021).", "The isomer shift is against InSb, from the density at the nucleus by a straight line that is fitted to the measured shifts of 16 sites. In our tests that line put InSb itself at +0.47 mm/s, and not at zero. How well it ranks similar crystals hasn't been tested.", "Spin–orbit coupling is left out, which can move the gradients at and beside Sb. In our tests it moved some heavy elements' by next to nothing, and Bi's in Bi₂Se₃ by over half.", "The remaining notes are on the crystal's structure and ground state.", "The gap in r²SCAN is typically 20 to 30% too narrow, by our tests."], "structure": {"cell": {"a": 4.601, "c": 9.058}, "sites": [["Ga", "2a", 0, 0, 0], ["Ti", "2a", 0, 0, 0.3315], ["Sb", "2a", 0, 0, 0.6673], ["O", "4c", 0.1945, 0.1945, 0.1687], ["O", "4c", 0.1947, 0.1947, 0.4989], ["O", "4c", 0.197, 0.197, 0.8333]], "relaxed_in": "r²SCAN", "starting_structure": "a calculated one from the Alexandria database"}, "values": {"sites": {"Sb": {"isomer_shift_mm_per_s": 8.33, "quadrupole_coupling_mm_per_s": 1.97, "Vzz_1e21_V_per_m2": -4.5, "asymmetry": 0.2, "Vzz_axis": "along c"}}}, "ground_state": {"method": "r²SCAN", "program": "dft", "energy_above_hull_meV_per_atom": 12, "magnetic_order": "none"}, "notes_on_the_results": {"notes": ["By Löwdin's projections, Sb's valence shell holds 0.96 s and 1.73 p electrons, of which the p orbital along the axis of Vzz holds 0.57 electrons, and the two across it 0.58 each on average. These counts move charge from anions to cations, so they compare only between sites with like neighbours, and to about 0.03 electron. In our tests an imbalance of under 0.2 electron followed the gradient poorly. In a few test crystals an s electron was worth about −19 mm/s of shift, and a p electron +1."]}, "run_times": {"this_property": ["r²SCAN single point with electric field gradients (18 atoms, 192 k-points): 20 s on 4 vCPUs (AMD EPYC).", "r²SCAN single point (18 atoms, 192 k-points): 26 s on 4 vCPUs (AMD EPYC).", "Together these used 3.1 vCPU-minutes."]}}